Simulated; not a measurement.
{"what": "The least recoil energy that knocks AlBr off a surface, as in sputtering and in the ion step of plasma atomic layer etching", "surface": "bare Al(110), then modified (added Br: 1 in the cell, or 1.1 per nm²)", "kick": "It's given to the group AlBr, led by its Al, along the outward normal. All its atoms get the same velocity, whereas a real collision usually hits one. Of a recoil of the Al alone, only 25% would be the motion of the group as a whole, so its threshold could be quite different.", "series": "Other records change the material, its ending, the modifier, its coverage, the kicked atoms or the angle.", "method": "Born–Oppenheimer molecular dynamics in plane-wave PAW DFT, with r²SCAN in VASP, a cutoff of 400 eV and no dipole correction. It has a shifted 2×2 mesh, Gaussian smearing of 0.2 eV, whose free energy it follows, and the PAW files Al and Br.", "search": "The kicked atoms are given one common velocity, and the rest start still, at 0 K. Velocity Verlet moves them on VASP's forces, with no thermostat and a time step that keeps each move under about 0.1 Å. As bonds stretch, the electrons are solved again from spin-polarised starts, and a lower state is taken. A trial near the threshold then goes back to about where that state became the lower. The energy that it still gains is added to the outward motion of the kicked atoms and their ligands. A trial ends once the leading atom has turned back, or has come clear, with whatever it carries, by 2.5 Å more than the covalent radii's sum and at least 4 Å, or by 0.8 Å less once it's over the whole slab and pulled by under 0.2 eV/Å. One that does neither in 1.6 ps or 700 steps, or that nears the slab's next image, counts as not leaving. One that is clear counts as leaving if it has energy to spare. That is its kinetic energy along the normal, less the binding that remains and the numerical drift of the total energy, of which a hot molecule, or one with atoms that weren't kicked, is charged only its rise's share. The binding comes from the slab and the fragment calculated apart, each neutral and as it stands. Kicks are tried until one that takes it off and one that doesn't lie within 6%. That assumes that a stronger kick never does less, which can fail where the atom runs into others or can take them with it. Where that seemed likely, a weaker kick was tried too.", "limits": "This is one site and one direction, and counts only the first flight. What leaves is taken to be neutral, and the electrons stay in their lowest state that was found. Their total spin is free to change, which a real flight may be too quick for, and would then cost more. There are no vibrations, which would spread the threshold, and no spin–orbit coupling, which would lower it for a heavy open-shell atom. It isn't the ion energy at which sputtering begins, since an ion passes on only part of its energy, and that has to be turned outwards.", "check_against_measurements": "Three thresholds in r²SCAN were checked against electron-beam damage. A threshold's largest part is the energy to free an atom, which was checked by 24 elements' cohesive energies, without zero-point or spin–orbit terms. In r²SCAN those are a mean of 0.36 eV (6%) off, and the differences between elements 0.51 eV (25%), of which 94% have the right sign. The three thresholds meet the marks that were set beforehand, but those differences miss theirs, of 20%, so a comparison between elemental solids is rough. Al's own cohesive energy is 3.61 eV, 6.5% over the measured one (Kittel, 2005). Its bonds to other elements weren't checked.", "slab": "Al₆₄Br, over 90 Å². The slab was cut from the bulk crystal, with 8 atomic layers. The lowest 3 are held at the bulk's places. The modified layer is the lowest, in r²SCAN+rVV10 in our DFT code, of those that learned potentials proposed after 6,352 trial structures. A plasma leaves a layer that is less ordered, and often thicker. Its lattice is r²SCAN+rVV10's, from our DFT code. Its free atoms were relaxed in r²SCAN in VASP, to a largest force of 0.04 eV/Å.", "threshold_in_r²SCAN": {"eV": 2.69, "between_eV": [2.621, 2.765], "found": "where the spare energy vanishes, by interpolation", "the_Al_leaves_just_above_it_as": "AlBr", "ratio_to_the_frozen_removal_energy": 1.1}, "the_kicked_atoms": {"about": "In r²SCAN, before the kick. Bonds are judged by distance, up to 1.25 times the covalent radii's sum, but none is counted between a compound's cations, and only one for an H on a non-metal. Bader's charges scatter by about 0.1 e between like atoms.", "kicked_mass_Da": 106.9, "depth_of_the_Al_under_the_highest_atom_Å": 2.32, "bonds_to_the_rest_Å": {"Al–Al": [2.79, 2.79, 2.79, 2.79, 2.87, 2.88, 2.88]}, "bonds_within_the_group_Å": {"Al–Br": [2.32]}, "Bader_charges_e": {"the_kicked_Al": 0.64, "the_whole_group": -0.15, "mean_of_the_atoms_that_hold_it": {"Al": 0.05}}}, "frozen_removal_energy": {"about": "The energy to take the kicked atoms far away with every atom frozen, theirs and the slab's, as single points on the r²SCAN structure. The slab and the free atoms are each neutral, and each the lowest that a few starting spins led to. The other methods start from r²SCAN's electronic states, and only rVV10 has long-range dispersion. Nothing relaxes, so it's more than a desorption energy.", "eV": {"r²SCAN": 2.45, "r²SCAN+rVV10": 2.7, "PBEsol": 2.54, "RPBE": 1.82}, "the_methods": "agree that it costs energy", "spread_eV": 0.88, "spread_%_of_r²SCAN's": 35.7, "moments_in_r²SCAN_μB": {"free AlBr": 0, "the slab that is left": 0.0}}, "trials_in_r²SCAN": [{"kick_eV": 2.621, "outcome": "AlBr comes clear, but would fall back", "after_fs": 265, "steps_calculated": 70, "highest_rise_of_the_group's_centre_Å": 2.93, "kinetic_energy_along_the_normal_eV": 0.11, "binding_that_remains_eV": 0.19, "spare_eV": -0.07, "drift_of_the_total_energy_%_of_the_kick": -0.2}, {"kick_eV": 2.765, "outcome": "AlBr leaves", "after_fs": 234, "steps_calculated": 62, "highest_rise_of_the_group's_centre_Å": 2.95, "kinetic_energy_along_the_normal_eV": 0.23, "binding_that_remains_eV": 0.18, "spare_eV": 0.08, "drift_of_the_total_energy_%_of_the_kick": -0.8}, {"kick_eV": 2.995, "outcome": "AlBr leaves", "after_fs": 210, "steps_calculated": 56, "highest_rise_of_the_group's_centre_Å": 3.06, "kinetic_energy_along_the_normal_eV": 0.44, "binding_that_remains_eV": 0.16, "spare_eV": 0.28, "drift_of_the_total_energy_%_of_the_kick": 0.0}, {"kick_eV": 3.736, "outcome": "AlBr leaves", "after_fs": 165, "steps_calculated": 45, "highest_rise_of_the_group's_centre_Å": 3.15, "kinetic_energy_along_the_normal_eV": 1.19, "binding_that_remains_eV": 0.19, "spare_eV": 0.98, "drift_of_the_total_energy_%_of_the_kick": 0.6}], "the_slowest_flight_that_left": {"about": "In r²SCAN, after the kick of 2.765 eV. The rise, the kinetic energy and the pull are along the normal, for the centre of mass of the kicked atoms with any ligands that hung on them, less any that have broken away. Their moment is that within the PAW spheres, which hold only part of it.", "columns": ["fs", "rise_Å", "kinetic_energy_eV", "the_cell's_potential_energy_eV", "pull_back_eV_per_Å", "moment_μB"], "rows": [[23.44, 0.51, 2.41, 0.32, 1.16, 0.0], [50.71, 1.04, 1.73, 0.94, 1.36, 0.0], [81.88, 1.53, 1.11, 1.54, 1.12, 0.0], [120.84, 2.02, 0.67, 1.97, 0.7, 0.0], [171.48, 2.5, 0.38, 2.29, 0.5, 0.0]], "hardest_pull_eV_per_Å": 1.36, "at_a_rise_of_Å": 1.04, "as_AlBr_comes_clear": {"angle_from_the_normal_deg": 1, "kinetic_energy_of_its_sideways_motion_eV": 0.0, "kinetic_energy_of_its_rotation_and_vibration_eV": 0.01, "kinetic_energy_of_the_slab_eV": 0.12, "largest_move_of_an_atom_of_the_slab_Å": 0.14}}, "tests_of_the_method": {"The frozen removal energy in r²SCAN on a shifted 3×4 mesh": {"eV": 2.38, "difference_eV": -0.07, "difference_%": -3.0}}, "structure": {"about": "In Å, with atoms counted from 0.", "cell": [[11.281, 0.0, 0.0], [0.0, 7.977, 0.0], [0.0, 0.0, 26.3]], "symbols": ["Al", "Al", "Al", "Al", "Al", "Al", "Al", "Al", "Al", "Al", "Al", "Al", "Al", "Al", "Al", "Al", "Al", "Al", "Al", "Al", "Al", "Al", "Al", "Al", "Al", "Al", "Al", "Al", "Al", "Al", "Al", "Al", "Al", "Al", "Al", "Al", "Al", "Al", "Al", "Al", "Al", "Al", "Al", "Al", "Al", "Al", "Al", "Al", "Al", "Al", "Al", "Al", "Al", "Al", "Al", "Al", "Al", "Al", "Al", "Al", "Al", "Al", "Al", "Al", "Br"], "positions": [[1.41, 1.994, 2.0], [1.41, 5.983, 2.0], [4.23, 1.994, 2.0], [4.23, 5.983, 2.0], [7.051, 1.994, 2.0], [7.051, 5.983, 2.0], [9.871, 1.994, 2.0], [9.871, 5.983, 2.0], [2.82, 3.988, 3.41], [2.82, 0.0, 3.41], [5.64, 3.988, 3.41], [5.64, 0.0, 3.41], [8.461, 3.988, 3.41], [8.461, 0.0, 3.41], [0.0, 3.988, 3.41], [0.0, 0.0, 3.41], [4.23, 5.983, 4.82], [4.23, 1.994, 4.82], [7.051, 5.983, 4.82], [7.051, 1.994, 4.82], [9.871, 5.983, 4.82], [9.871, 1.994, 4.82], [1.41, 5.983, 4.82], [1.41, 1.994, 4.82], [5.64, 0.0, 6.231], [5.64, 3.988, 6.239], [8.463, 0.0, 6.245], [8.465, 3.988, 6.24], [0.0, 0.0, 6.259], [0.0, 3.988, 6.25], [2.817, 0.0, 6.245], [2.816, 3.988, 6.24], [7.054, 1.989, 7.718], [7.054, 5.988, 7.718], [9.875, 2.003, 7.736], [9.875, 5.973, 7.736], [1.406, 2.003, 7.736], [1.406, 5.973, 7.736], [4.227, 1.989, 7.718], [4.227, 5.988, 7.718], [8.475, 3.988, 9.142], [8.449, 0.0, 9.118], [0.0, 3.989, 9.171], [0.0, 0.0, 9.162], [2.806, 3.988, 9.142], [2.832, 0.0, 9.118], [5.64, 3.988, 9.114], [5.64, 0.0, 9.114], [9.872, 6.012, 10.647], [9.872, 1.965, 10.646], [1.408, 6.012, 10.647], [1.409, 1.965, 10.646], [4.235, 5.979, 10.58], [4.235, 1.998, 10.58], [7.045, 5.979, 10.581], [7.045, 1.997, 10.58], [0.0, 0.0, 12.035], [0.0, 3.988, 11.916], [2.879, 0.0, 11.867], [2.825, 3.988, 11.886], [5.64, 0.0, 11.873], [5.64, 3.988, 11.883], [8.402, 0.0, 11.868], [8.456, 3.988, 11.886], [0.009, 0.005, 14.353]], "held_atoms": [0, 1, 2, 3, 4, 5, 6, 7, 8, 9, 10, 11, 12, 13, 14, 15, 16, 17, 18, 19, 20, 21, 22, 23], "kicked_atoms": [56, 64], "direction_of_the_kick": [0, 0, 1], "moves_of_over_0.2_Å_by_the_end_of_the_trial_at_2.765_eV": {"Al 56": [0.03, 0.02, 2.99], "Br 64": [0.01, 0.0, 2.94]}}, "run_times": ["r²SCAN relaxation in VASP (65 atoms): 1,148 s on 32 vCPUs (AMD EPYC).", "single point in VASP (r²SCAN), 8 runs (63 to 65 atoms): 179 to 542 s each on 32 vCPUs (AMD EPYC, Intel Xeon).", "single points of a free atom or molecule in VASP, in several spin states (r²SCAN), 5 runs (2 atoms): 43 to 108 s each on 16 vCPUs (AMD EPYC, Intel Xeon).", "a leg of a r²SCAN trajectory in VASP, 6 runs (65 atoms): 305 to 4,609 s each on 32 vCPUs (AMD EPYC, Intel Xeon).", "single points in VASP (r²SCAN, r²SCAN+rVV10, PBEsol, RPBE), 2 runs (63 to 65 atoms): 163 to 326 s each on 32 vCPUs (AMD EPYC).", "single points of a free atom or molecule in VASP, in several spin states (r²SCAN, r²SCAN+rVV10, PBEsol, RPBE) (2 atoms): 66 s on 16 vCPUs (AMD EPYC).", "r²SCAN single point in VASP, with Bader's charges by critic2 (65 atoms): 163 s on 32 vCPUs (AMD EPYC)."]}